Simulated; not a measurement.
{"formula": "C16H20Mo6N6NiO22", "space_group": "P-1", "property": "one free layer's structure and bands, and the energy to peel it off the crystal", "method": {"name": "r²SCAN+rVV10, with HSE06 for the gap that is marked so", "program": "dft", "known_error": "Layers with moments or a Hubbard U are all but untested against measurement, and in our tests of r²SCAN+rVV10 on others its exfoliation energies lay within the wide scatter of measurements for three crystals and 35% under the one measurement for a fourth, the gaps of 11 monolayers were on average a fifth narrower than tunnelling spectra give on a substrate (which itself narrows them), and the ionisation energies of three dichalcogenides were within 0.15 eV of the usual values on a substrate, so that with the narrow gaps their affinities came out 0.4 to 0.6 eV too large, while wide-gap BN's ionisation energy was 1.5 eV too small. Those tests were all without HSE06."}, "notes": ["The layers touch through hydrogen atoms and may be held by hydrogen bonds, which hold none of the crystals in our tests.", "Here k is in the reciprocal vectors of the layer's cell.", "The layer's values leave out spin–orbit coupling.", "The free layer keeps the order of spins that it has within the crystal, and no other was tried.", "The shortest contact between the crystal's layers is O–H.", "The layer was relaxed with about 14 Å of vacuum between its images, keeping its symmetry, and wasn't tested for distortions or unstable vibrations. Its cell is converged to about 0.3% by its stress, with any steps made between relaxations in fixed cells.", "The space group and the ground state are the bulk crystal's, as are the sizes of the errors in the later notes, though their warnings about the method hold for the layer too.", "The remaining notes are on the crystal's structure and ground state.", "Without a U, the gap in r²SCAN+rVV10 of a compound with moments on an open d shell can be several times too narrow.", "r²SCAN+rVV10 can choose the wrong magnetic order, or give one to a crystal that really has none."], "caution": "Some of these results are doubtful; see the notes after them.", "values": {"exfoliation_energy_meV_per_Å2": 38.6, "exfoliation_energy_meV_per_atom": 42, "layer_band_gap_eV": 2.05, "layer_gap_is_direct": null, "layer_least_direct_gap_within_one_spin_eV": 2.07, "layer_least_direct_gap_at": "a point near k = (0.38, 0.39)", "layer_band_gap_hse06_eV": 3.49, "layer_ionisation_energy_eV": 4.57, "layer_electron_affinity_eV": 2.52, "layer_magnetic_order": "ferromagnetic", "layer_net_moment_μB_per_formula_unit": 2.0, "layer_thickness_between_outermost_nuclei_Å": 11.65, "layer_strain_when_freed_percent": {"least": 0.1, "greatest": 0.7}, "layer_spacing_in_the_crystal_Å": 9.41, "shortest_contact_between_layers_Å": 1.95}, "structure": {"free_layer": {"layer_group_in_its_standard_setting": "p-1", "cell": {"a": 7.599, "b": 10.199, "gamma": 92.59}, "columns": ["element", "x", "y", "height_Å", "moment_within_its_sphere_μB"], "atoms": [["Ni", 0.0, 0.0, 0.0, 1.65], ["Mo", 0.2562, 0.589, -1.794, 0.0], ["Mo", 0.978, 0.3497, -0.924, 0.01], ["Mo", 0.4789, 0.3403, -0.782, 0.0], ["Mo", 0.5211, 0.6597, 0.782, 0.0], ["Mo", 0.022, 0.6503, 0.924, 0.01], ["Mo", 0.7438, 0.411, 1.794, 0.0], ["C", 0.4646, 0.5878, -5.221, 0.0], ["C", 0.52, 0.7067, -4.701, 0.0], ["C", 0.696, 0.4833, -4.137, 0.0], ["C", 0.6635, 0.7139, -3.814, 0.0], ["C", 0.7552, 0.5997, -3.581, 0.0], ["C", 0.6338, 0.957, -3.187, 0.0], ["C", 0.7078, 0.8345, -3.124, 0.0], ["C", 0.7251, 0.0338, -2.245, 0.0], ["C", 0.2749, 0.9662, 2.245, 0.0], ["C", 0.2922, 0.1655, 3.124, 0.0], ["C", 0.3662, 0.043, 3.187, 0.0], ["C", 0.2448, 0.4003, 3.581, 0.0], ["C", 0.3365, 0.2861, 3.814, 0.0], ["C", 0.304, 0.5167, 4.137, 0.0], ["C", 0.48, 0.2933, 4.701, 0.0], ["C", 0.5354, 0.4122, 5.221, 0.0], ["O", 0.2455, 0.5138, -3.323, 0.0], ["O", 0.9499, 0.32, -2.58, 0.01], ["O", 0.5154, 0.3052, -2.428, 0.0], ["O", 0.2615, 0.7551, -2.14, 0.0], ["O", 0.2233, 0.9996, -1.181, 0.02], ["O", 0.016, 0.5593, -1.177, 0.0], ["O", 0.4876, 0.5591, -1.177, 0.0], ["O", 0.2378, 0.3851, -0.839, 0.0], ["O", 0.7393, 0.3717, -0.461, 0.0], ["O", 0.9964, 0.1941, -0.217, 0.04], ["O", 0.4532, 0.1892, -0.036, 0.0], ["O", 0.5468, 0.8108, 0.036, 0.0], ["O", 0.0036, 0.8059, 0.217, 0.04], ["O", 0.2607, 0.6283, 0.461, 0.0], ["O", 0.7622, 0.6149, 0.839, 0.0], ["O", 0.5124, 0.4409, 1.177, 0.0], ["O", 0.984, 0.4407, 1.177, 0.0], ["O", 0.7767, 0.0004, 1.181, 0.02], ["O", 0.7385, 0.2449, 2.14, 0.0], ["O", 0.4846, 0.6948, 2.428, 0.0], ["O", 0.0501, 0.68, 2.58, 0.01], ["O", 0.7546, 0.4862, 3.323, 0.0], ["N", 0.5528, 0.4798, -4.931, 0.0], ["N", 0.8359, 0.8448, -2.182, 0.0], ["N", 0.8463, 0.9638, -1.638, 0.04], ["N", 0.1537, 0.0362, 1.638, 0.04], ["N", 0.1641, 0.1552, 2.182, 0.0], ["N", 0.4472, 0.5202, 4.931, 0.0], ["H", 0.3479, 0.5737, -5.826, 0.0], ["H", 0.4977, 0.391, -5.172, 0.0], ["H", 0.4439, 0.7914, -4.898, 0.0], ["H", 0.7565, 0.3917, -3.928, 0.0], ["H", 0.5257, 0.9858, -3.799, 0.0], ["H", 0.866, 0.5971, -2.9, 0.0], ["H", 0.7087, 0.1347, -1.981, 0.0], ["H", 0.9091, 0.7744, -1.765, 0.0], ["H", 0.2591, 0.9115, -1.431, 0.0], ["H", 0.3233, 0.0471, -0.768, 0.0], ["H", 0.6767, 0.9529, 0.768, 0.0], ["H", 0.7409, 0.0885, 1.431, 0.0], ["H", 0.0909, 0.2256, 1.765, 0.0], ["H", 0.2913, 0.8653, 1.981, 0.0], ["H", 0.134, 0.4028, 2.9, 0.0], ["H", 0.4743, 0.0142, 3.799, 0.0], ["H", 0.2435, 0.6082, 3.928, 0.0], ["H", 0.5561, 0.2086, 4.898, 0.0], ["H", 0.5023, 0.609, 5.172, 0.0], ["H", 0.6521, 0.4263, 5.826, 0.0]], "relaxed_in": "r²SCAN+rVV10"}, "bulk_crystal": {"cell": {"a": 7.587, "b": 9.98, "c": 10.131, "alpha": 106.48, "beta": 92.34, "gamma": 99.36}, "sites": [["Ni", "1a", 0, 0, 0], ["Mo", "2i", -0.0041, 0.0952, 0.3793], ["Mo", "2i", 0.3049, 0.1949, 0.6426], ["Mo", "2i", 0.5059, 0.9257, 0.6427], ["C", "2i", 0.1597, 0.725, 0.8866], ["C", "2i", 0.1673, 0.6089, 0.3016], ["C", "2i", 0.1832, 0.6451, 0.0681], ["C", "2i", 0.2189, 0.6181, 0.9302], ["C", "2i", 0.2143, 0.5388, 0.3927], ["C", "2i", 0.2225, 0.5723, 0.1677], ["C", "2i", 0.3217, 0.4628, 0.1305], ["C", "2i", 0.368, 0.3984, 0.2266], ["O", "2i", -0.0013, 0.7279, 0.5901], ["O", "2i", 0.0077, 0.0325, 0.2014], ["O", "2i", 0.047, 0.1256, 0.5974], ["O", "2i", 0.2541, 0.9598, 0.6194], ["O", "2i", 0.2578, 0.088, 0.4086], ["O", "2i", 0.2603, 0.1055, 0.0199], ["O", "2i", 0.3181, 0.2372, 0.8203], ["O", "2i", 0.3338, 0.3545, 0.6057], ["O", "2i", 0.4251, 0.7515, 0.6283], ["O", "2i", 0.451, 0.9935, 0.1829], ["O", "2i", 0.4805, 0.8732, 0.4055], ["N", "2i", 0.0912, 0.8121, 0.9895], ["N", "2i", 0.1049, 0.7616, 0.0979], ["N", "2i", 0.3147, 0.438, 0.3542], ["H", "2i", 0.0662, 0.816, 0.1896], ["H", "2i", 0.0893, 0.6918, 0.3369], ["H", "2i", 0.1622, 0.742, 0.7863], ["H", "2i", 0.1757, 0.5616, 0.4968], ["H", "2i", 0.2762, 0.5314, 0.8689], ["H", "2i", 0.2999, 0.1364, 0.9407], ["H", "2i", 0.3471, 0.0547, 0.0483], ["H", "2i", 0.3485, 0.3896, 0.4261], ["H", "2i", 0.3625, 0.4263, 0.0272], ["H", "2i", 0.4475, 0.3158, 0.2063]], "relaxed_in": "r²SCAN+rVV10", "starting_structure": "a measured one from the Crystallography Open Database"}}, "ground_state": {"method": "r²SCAN+rVV10", "program": "dft", "energy_above_hull_meV_per_atom": 152, "magnetic_order": "ferromagnetic", "kind_of_order_is_decided_in_this_method": false}, "notes_on_the_results": {"notes": ["The layer changes its shape when it's freed, with atoms moving by up to 0.9 Å.", "The layer's gap comes out indirect, with its valence top at k = (0.5, −0.5) and its conduction bottom at k = (0.5, 0), but by under 0.1 eV, too little for the method to settle.", "In HSE06, by the DFT code, at the same positions and without spin–orbit coupling, the layer's gap is 3.49 eV. The crystal's gap in HSE06 is 3.38 eV.", "The remaining notes are on the crystal's structure and ground state.", "The magnetic order is undecided, since the lowest states are too close to rank with confidence. The spins lie 7.6 Å or more apart and hardly couple, so they would be paramagnetic at all but the lowest temperatures."]}, "run_times": {"this_property": ["r²SCAN+rVV10 single point, 11 runs (71 atoms, spin-polarised): from 24 s (3×3×3 k-mesh) to 35 s (9 k-points, cell with vacuum) on 16 vCPUs, summing to 5.0 min.", "r²SCAN+rVV10 relaxation in a fixed cell, 6 runs (71 atoms, spin-polarised): from 73 s (3×3×3 k-mesh, 10 steps) to 2.3 min (9 k-points, cell with vacuum, 14 steps) on 16 vCPUs (AMD EPYC), summing to 10 min.", "r²SCAN+rVV10 single point with band energies, 2 runs (71 atoms, 9 k-points, spin-polarised, cell with vacuum): 2.2 min (bands at 42 k-points) and 2.2 min (bands at 44 k-points) on 16 vCPUs (AMD EPYC).", "HSE06 single point with band energies, 2 runs (71 atoms, bands at 3 k-points, spin-polarised): 94 s (12 k-points) and 2.4 min (4 k-points, cell with vacuum) on 32 vCPUs.", "Together these used 7.3 vCPU-hours."]}}